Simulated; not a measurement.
{"formula": "LaZnIn", "space_group": "P6_3/mmc", "property": "dilute substitutional solute", "of": {"solute": "Cu"}, "method": {"name": "r²SCAN supercell, relaxed in a fixed cell and corrected for its strain", "program": "dft", "known_error": "In pure non-magnetic metals, plain r²SCAN missed 22 measured heats of solution by 0.13 eV on average and up to 0.5, 32 changes of volume by 0.6 Å³ and up to 3.8, with transition metals' the worst, and 18 bindings with a vacancy by 0.07 eV and up to 0.2, and all three heats at saturation were 0.3 to 0.7 eV too high; no compound was checked; no magnet was checked in this functional."}, "notes": ["One atom of Cu took the place of one of Zn or In or La in a ferromagnetic supercell of 48 atoms that repeats every 9.5 Å, and the atoms were relaxed in the fixed cell. Each of three unlike sites was calculated.", "The remaining notes are on the crystal's structure and ground state.", "A real form can lie above another if it is made at high pressure or temperature. DFT can also misrank two forms, as r²SCAN puts rutile above anatase, and hcp Co above bcc."], "caution": "The crystal's structure or ground state is in some doubt; see the notes after the results.", "structure": {"cell": {"a": 4.743, "c": 8.018}, "sites": [["La", "2a", 0, 0, 0], ["Zn", "2c", "1/3", "2/3", 0.25], ["In", "2d", "1/3", "2/3", 0.75]], "relaxed_in": "r²SCAN", "starting_structure": "a calculated one from the Materials Project"}, "values": {"heat_of_solution_from_its_element_eV": null, "heat_of_solution_at_saturation_eV": null, "change_of_volume_Å3_per_solute_atom": null}, "ground_state": {"method": "r²SCAN", "program": "dft", "energy_above_hull_meV_per_atom": 39, "magnetic_order": "ferromagnetic", "kind_of_order_is_decided_in_this_method": false}, "notes_on_the_results": {"notes": ["With the Cu on Zn, a check fails. The crystal itself has a lower form, into which the defect lets it relax. With the atom put back, the supercell of 48 atoms relaxes to 37 meV per atom under the crystal, or 1.79 eV in all. There Zn has moved furthest, by 0.39 Å, and to within 0.1 Å the space group is P6_3mc. With the Cu on In, a check fails. Of the 27 atoms over 5.5 Å away, it moves 1 by more than the 0.5 Å that is allowed. The largest such move is Zn's 0.51 Å, so the supercell may be too small for it, or the crystal unstable. The crystal itself has a lower form, into which the defect lets it relax. With the atom put back, the supercell of 48 atoms relaxes to 37 meV per atom under the crystal, or 1.79 eV in all. There Zn has moved furthest, by 0.39 Å, and to within 0.1 Å the space group is P6_3mc. So the numbers below are only as calculated, and none counts as a value.", "Its heat of solution on Zn is 0.17 eV, counted from fcc Cu (space group Fm-3m). That is for the growth of the host that favours the solute most, with a chemical potential, counted from the element at 0 K, of −0.36 eV for Zn, in equilibrium with solid LaIn from our own calculations. The heat would be 0.54 eV on In and 2.63 eV on La, in the growth that favours each. So those differences needn't be site preferences. The Cu prefers the site of Zn to that of In by 0.38 eV where the host is grown poorest in Zn or La, and the site of Zn to that of In by 0.37 eV where it is poorest in In. At saturation the heat on Zn is 0.32 eV, with chemical potentials, counted from the elements at 0 K, of −0.15 eV for Cu and −0.36 eV for Zn, in equilibrium with solid La₄Zn₃In₅ (structure by analogy), solid LaCu₂Zn₃ (structure by analogy) and solid LaIn from our own calculations. That heat depends on how stable solid La₄Zn₃In₅, solid LaCu₂Zn₃ and solid LaIn really are, for which only a predicted structure was used. The higher the heat at saturation, the less dissolves.", "With the Cu on Zn, relaxing moves the nearest atoms: 3 In by 0.02 Å inwards. The Cu ends 0.35 Å off the site, and as nearest neighbours has 3 In at 2.77 Å and 3 La at 3.12 Å. By the cell's stress and the host's bulk modulus, each atom of Cu would shrink the crystal by 2.5 Å³, or 9% of a mean atom's volume. The solute is set against the supercell relaxed without it, which lies 1.79 eV under the undistorted crystal. The Cu has next to no moment. It changes the crystal's net moment by −2.33 μB. The supercell loses most of its net moment, so a lone defect's effect on the moment may be very different.", "With the Cu on La, a check fails. The crystal itself has a lower form, into which the defect lets it relax. With the atom put back, the supercell of 48 atoms relaxes to 37 meV per atom under the crystal, or 1.79 eV in all. There Zn has moved furthest, by 0.39 Å, and to within 0.1 Å the space group is P6_3mc. That bears only on a much dearer site's figure.", "No site between the atoms was calculated. Each cell was relaxed again after the Cu had been pushed 0.3 Å off its place, so that no symmetry could hold it. That lowered the cell's energy by 1.72 eV for the lone Cu on Zn, 1.46 eV for the lone Cu on In and 1.97 eV for the lone Cu on La, and the results above are for those forms. A lower form may still have been missed. Zero-point motion and the entropy of vibrations are left out.", "The remaining notes are on the crystal's structure and ground state.", "The crystal lies 39 meV per atom above another structure of this formula, one from our own calculations in space group P6_3mc.", "DFT often gives a metal weak moments that the real one lacks, so this one's may not be real."]}, "run_times": {"this_property": ["Choice of a supercell: 3 s on 16 vCPUs (AMD EPYC).", "r²SCAN single point, 3 runs (6 atoms, 1,152 k-points, spin-polarised): 30 to 41 s each on 4 vCPUs (Intel Xeon), summing to 1.8 min.", "r²SCAN single point, 21 runs (48 atoms): from 32 s (18 k-points, spin-polarised) to 6.9 min (144 k-points, spin-polarised) on 16 vCPUs, summing to 58 min.", "r²SCAN single point (48 atoms, 144 k-points, spin-polarised): 6.6 min on 32 vCPUs (AMD EPYC).", "r²SCAN relaxation in a fixed cell, 17 runs (48 atoms, 18 k-points): from 55 s (spin-polarised, 7 steps) to 7.3 min (spin-polarised, 8 steps) on 16 vCPUs (AMD EPYC), summing to 45 min.", "Together these used 31 vCPU-hours.", "Its runs, timed or not, include those on the perfect crystal, but not any shared ones behind its elements' energies and its competing phases."]}}